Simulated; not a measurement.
{"formula": "LaCrN3", "space_group": "C2/c", "property": "Bader charges", "method": {"name": "r²SCAN, with Bader's analysis of the density", "program": "our DFT code", "known_error": "In our tests on over 100 crystals, our DFT code's and VASP's mean charges of an element differed by 0.01 e in the median, and by about 0.3 e at most, in perchlorates, where our DFT code's match a calculation with all the electrons."}, "notes": ["Sites are numbered by element in the order of the structure's list, and are given only where an element's atoms differ by 0.05 e or more.", "A Bader charge is not an oxidation state: in a salt it's usually smaller, and in an alloy it also counts how the atoms share the space.", "Our own script averages the atoms' charges, and gives any maximum of the density on a bond between two like atoms of a non-metal or metalloid to those atoms.", "The remaining notes are on the crystal's structure and ground state.", "The gap in r²SCAN is typically 20 to 30% too narrow, by our tests."], "values": {"mean_charges_e": {"La": 2.04, "Cr": 1.8, "N": -1.28}, "charges_of_unlike_sites_e": {"N1": -1.32, "N2": -1.17, "N3": -1.36}, "mean_basin_volumes_Å3": {"La": 19.0, "Cr": 8.0, "N": 15.7}}, "structure": {"cell": {"a": 10.166, "b": 10.211, "c": 5.954, "beta": 106.12}, "sites": [["La", "4e", 0, 0.0974, 0.25], ["La", "4e", 0, 0.6638, 0.25], ["Cr", "8f", 0.214, 0.4132, 0.2583], ["N", "8f", 0.1168, 0.1141, 0.6626], ["N", "8f", 0.1335, 0.2777, 0.1596], ["N", "8f", 0.1618, 0.478, 0.5122]], "relaxed_in": "r²SCAN", "starting_structure": "a calculated one from the Materials Project"}, "ground_state": {"method": "r²SCAN", "program": "our DFT code", "energy_above_hull_meV_per_atom": 156, "magnetic_order": "none"}, "run_times": {"this_property": ["Our DFT code, r²SCAN single point with Bader charges (20 atoms, 120 k-points): 14 s on 16 vCPUs (AMD EPYC)."]}}